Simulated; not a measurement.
{"formula": "SrLaCuO4", "space_group": "I4mm", "property": "altermagnetism and spin splitting", "method": {"name": "r²SCAN", "program": "dft", "known_error": "Its classing of a given order agreed with a second analysis for all 137 antiferromagnets in our tests, so it is as sure as the calculated order and structure."}, "notes": ["In the calculated order, spins are opposed in all of the Cu–Cu pairs at 3.84 Å and in none at 5.43 Å. The real crystal's pattern can be another.", "The remaining notes are on the crystal's structure and ground state.", "r²SCAN can choose the wrong magnetic order, or give one to a crystal that really has none."], "caution": "The crystal's structure or ground state is in some doubt; see the notes after the results.", "structure": {"cell": {"a": 3.841, "c": 12.446}, "sites": [["Sr", "2a", 0, 0, 0], ["La", "2a", 0, 0, 0.279], ["Cu", "2a", 0, 0, 0.6364], ["O", "2a", 0, 0, 0.4691], ["O", "2a", 0, 0, 0.8027], ["O", "4b", 0, 0.5, 0.1441]], "relaxed_in": "r²SCAN", "starting_structure": "a calculated one from the Materials Project"}, "values": {"is_altermagnet": false, "largest_spin_moment_within_a_sphere_μB": 0.77}, "ground_state": {"method": "r²SCAN", "program": "dft", "energy_above_hull_meV_per_atom": 0, "magnetic_order": "antiferromagnetic"}, "notes_on_the_results": {"notes": ["It isn't an altermagnet, since a translation takes one spin's atoms to the other's, which makes the two spins' bands the same at every k-point. None of the orders that were searched is one.", "The remaining notes are on the crystal's structure and ground state.", "Without a U, the gap in r²SCAN of a compound with moments on an open d shell can be several times too narrow."]}}